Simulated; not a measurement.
{"formula": "TlDyTe2", "space_group": "R-3m", "property": "effective masses", "method": {"name": "r²SCAN+rVV10 without spin–orbit coupling or phonons, as the bare bands' conductivity masses, averaged over each edge's carriers at 300 K", "program": "Our DFT code and BoltzTraP2 26.3.1", "known_error": "We have no test with 4f electrons in the core, and in our tests against HSE06 with spin–orbit coupling, r²SCAN's mean masses were 8% off for the electrons of 12 semiconductors and 13% off for the holes of nine, which were mostly too light."}, "notes": ["A carrier's mass is the harmonic mean over directions.", "The distance to the next band is the least at one k-point, among the states within 0.1 eV of the edge.", "Spin–orbit coupling on its heavy atoms can change the masses markedly.", "Real 4f levels, which are left out, can lie within the gap, and then take the place of a band edge.", "Coordinates of k are in the reciprocal axes of the conventional cell.", "The remaining notes are on the crystal's structure and ground state.", "Dy is calculated as trivalent, with its 4f electrons held in the core, so their moment and levels are left out. Its PAW file is pslibrary's, regenerated with an added f projector that was set by agreement with VASP.", "Without spin–orbit coupling, a narrow gap in r²SCAN+rVV10 of a compound of Sb, Te, Hg or Tl can be too wide as well as too narrow.", "With spin–orbit coupling a gap in r²SCAN+rVV10 is usually too narrow, so it needn't be nearer the real one than the gap without.", "The ground state's values with spin–orbit coupling are our DFT code's without it, plus the changes that VASP finds in r²SCAN, since our DFT code can't add it with our PAW files that hold 4f electrons in the core."], "caution": "The crystal's structure or ground state is in some doubt; see the notes after the results.", "values": {"electron_mass_mₑ": 0.56, "electron_masses_by_direction_mₑ": {"in the ab plane": 0.39, "along c": 5.0}, "electron_density_of_states_mass_mₑ": 3.0, "effective_density_of_conduction_states_at_300_K_per_cm3": 1.3e+20, "conduction_bottom_at": "zone-boundary point k = (0, 0.5, 1)", "distance_to_the_next_conduction_band_eV": 0.53, "hole_mass_mₑ": 0.22, "hole_masses_by_direction_mₑ": {"in the ab plane": 0.27, "along c": 0.16}, "hole_density_of_states_mass_mₑ": 0.22, "effective_density_of_valence_states_at_300_K_per_cm3": 2.5e+18, "valence_top_at": "zone-boundary point k = (0, 0, 1.5)", "distance_to_the_next_valence_band_eV": 0.91}, "structure": {"cell": {"a": 4.399, "c": 24.271}, "sites": [["Tl", "3a", 0, 0, 0], ["Dy", "3b", 0, 0, 0.5], ["Te", "6c", 0, 0, 0.2384]], "relaxed_in": "r²SCAN+rVV10", "starting_structure": "a calculated one from the Materials Project"}, "ground_state": {"method": "r²SCAN+rVV10", "program": "our DFT code", "energy_above_hull_meV_per_atom": 0, "magnetic_order_without_4f_moments": "none"}, "notes_on_the_results": {"notes": ["The remaining notes are on the crystal's structure and ground state.", "The ground state's band edges weren't searched for again with spin–orbit coupling, so its gap with that may be too wide."]}, "run_times": {"this_property": ["Our DFT code, r²SCAN+rVV10 single point with band energies, 5 runs (4 atoms, 196 k-points): from 4 s (bands at 1 k-point) to 12 s (bands at 193 k-points) on 4 vCPUs (AMD EPYC), summing to 45 s.", "Our DFT code, r²SCAN+rVV10 single point with band energies, 2 runs (4 atoms, 196 k-points, bands at 320 k-points): 7 to 8 s each on 16 vCPUs (AMD EPYC).", "BoltzTraP2, band interpolation and Boltzmann transport (4 atoms, 2 bands, 715 irreducible k-points): 40 s on 4 vCPUs (Intel Xeon).", "Together these used 9.7 vCPU-minutes."]}}